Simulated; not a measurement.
{"title": "Dissociative adsorption, on bare W(110): O₂ dissociates at its O–O bond", "sort": "dissociative adsorption", "process": "Steps of this sort occur in chemical vapour and atomic layer deposition. These molecules and this surface are one of many combinations that were calculated for comparison, and need not be a working process.", "equation": "O₂ → O* + O*", "notation": "A star marks what is bound to the surface.", "surface": "bare W(110)", "molecules": ["O₂, oxygen"], "series": [{"series": "on several surfaces: O₂ dissociates at its O–O bond", "what_changes": "the surface", "here": "bare W(110)"}], "method": {"slab": "The slab was cut from the bulk crystal, with 4 atomic layers. The lowest 2 are held at the bulk's places. The cell has r²SCAN+rVV10's own lattice constants. For this record DFT relaxed all but the 32 held atoms of the slab's 64 (W₆₄), in a periodic cell of 10.95 by 10.95 Å at 109° (1.13 nm²) that is 25 Å high.", "dft": "Plane-wave PAW DFT in our DFT code, with a cutoff of 540 eV (around which the plane waves fade out), a 3×3 mesh of k-points centred on Γ, Gaussian smearing of 0.2 eV and a dipole correction. Each gas is one molecule in a box, at the same cutoff. Structures were converged on r²SCAN+rVV10's own forces, to 0.03 eV/Å unless a doubt says otherwise, by our optimiser, in which a learned potential only chooses the next point. Each energy is then a single point with a search for lower electronic states, magnetic ones included. The values in rev-vdW-DF2 and RPBE are such single points on r²SCAN+rVV10's structures, and not those methods' own minima or saddles. RPBE has no dispersion term, so can put a state that dispersion binds, as it does a large adsorbed molecule, far too high.", "search": "Paths were searched with the potential PET-MAD (PET-MAD-S 1.6, learned from r²SCAN without spin), with D3(BJ) added. From 3 choices of reacting atoms it relaxed 160 poses with the bonds half made, tried to climb from 32 of them to saddles, and drove the bonds from 20 other starts, and found 20 paths, repeats included. The choices were of these sorts: over one W atom; with the molecule's O brought to a W atom bonded to ten W, and its O to a W atom bonded to ten W. A second learned potential made 151 further searches for saddles and relaxed 200 poses of the adsorbed gas. One of the lowest paths was then tried in DFT. A lower path, or another reaction altogether, may exist. Any barrier between the gas and the path's start wasn't searched for in DFT.", "zero_point_terms": "They are harmonic, from the vibrations of 3 atoms at and around the reacting bonds, with all the others held. Each is for r²SCAN+rVV10's own states, and needn't suit a method whose value is between others.", "warnings": "The optimiser's points go through the program's interface for dynamics, which can warn of a trajectory's energy whenever the search jumps to an unrelated structure. A real change of electronic state at a given structure shows against its single point, and is then listed as a doubt."}, "known_errors": ["This sort of step missed our check against measurements. Against 10 barriers from the gas to the dissociation of H₂, CH₄ and NH₃ on elemental metals, derived from experiments, r²SCAN+rVV10 was off by 0.34 eV on average (55% of their mean size), and too low in 9. Of 24 differences over 0.3 eV between those cases, r²SCAN+rVV10 had the right sign in 24, and was off by 0.26 eV (35%) on average. Most of the references are for a rigid face, where ours relaxes. That of H₂ on Ru is on the way in from the gas, where ours is a later saddle. No precursor was checked.", "In 97 random steps of this kind, searched with one potential, a second search with twice the tries found a path more than 0.1 eV lower, or one with no barrier, in 16, where barriers averaged 0.9 eV. Three slower ones hadn't ended, and neither search can find a mechanism that wasn't among its routes.", "On our structures, mostly of non-metals, VASP's single points repeated 133 of r²SCAN+rVV10's barriers to 0.008 eV on average (1% of their mean size), and 159 reaction energies to 0.012 eV (1%). A finer k-mesh moved such values by under 0.01 eV on average (under 1%), and by 0.17 eV at most.", "Energies are electronic ones, extrapolated to no smearing, with no zero-point, thermal or entropy terms and no spin–orbit coupling. They hold for this slab and coverage, and the slab's size wasn't varied for this case."], "reacting_bonds": {"site_and_mechanism": "over one W atom (as the search began, since a pair that it drew together doesn't meet on the path)", "bonds_to_break": ["O65–O66"], "pairs_that_the_search_drew_together": ["O65–W52", "O66–W52"]}, "outcome": "No barrier was found along this path. DFT followed it downhill to the reacted state. It starts 0.13 eV below the reactants apart, with the gas's nearest atom 3.4 Å from one of the surface's.", "values": [{"quantity": "barrier from the path's start to its end", "definition": "No saddle was found, in r²SCAN+rVV10. The other methods didn't test that.", "eV": {"r²SCAN+rVV10": 0.0}}, {"quantity": "reaction energy", "definition": "The energy of the path's end less that of the reactants apart. It's negative where the step releases energy. The product is the minimum in which this path ends, and may not be the lowest.", "eV": {"r²SCAN+rVV10": -7.6, "rev-vdW-DF2": -7.38, "RPBE": -6.63}, "agreement": "The slab's 2 methods with dispersion agree on the sign, and span 0.22 eV, or 3% of r²SCAN+rVV10's value. RPBE, without dispersion, has the same sign as r²SCAN+rVV10.", "zero_point_term_to_add_eV": {"r²SCAN+rVV10": 0.04}}, {"quantity": "reaction energy to the lowest product found", "definition": "The same equation's energy, to the lowest product of a separate search over sites and conformers, which a learned potential proposed and DFT relaxed. No path to that product was calculated. This case's series take this value. Its route or site, before it relaxed: with the molecule's O brought to a W atom bonded to ten W, and its O to a W atom bonded to ten W. In it O65 is bonded to W49, W52 and W53; O66 is bonded to W56, W53 and W57.", "eV": {"r²SCAN+rVV10": -8.96, "rev-vdW-DF2": -8.55, "RPBE": -7.54}, "agreement": "The slab's 2 methods with dispersion agree on the sign, and span 0.41 eV, or 5% of r²SCAN+rVV10's value. RPBE, without dispersion, has the same sign as r²SCAN+rVV10."}], "states": {"about": "All of these are r²SCAN+rVV10's, unless a key names another method. An atom's number is its place in the cell, and a bonded neighbour is any atom within about 1.3 times the sum of the covalent radii, which at a saddle can be a mere contact. Energies count from the surface before the step, with any arriving gas far away. Stiff vibrations are the harmonic ones above 1300 cm⁻¹, of the atoms around the reacting bonds alone. Atoms' moments are Hirshfeld's. Where a molecule has no bound empty level, its LUMO is a state of its box. A d band's centre is taken from 10 eV below the Fermi level to 5 eV above. The dipole is the whole cell's, and is positive where its positive end is on top.", "in_order": [{"state": "the surface before the step", "is": "a minimum", "bonded_neighbours_Å": {"W52": "10 W at 2.68 to 3.16"}, "bader_charges_e": {"W52": -0.06}, "work_function_eV": 4.99, "d_band_centres_from_the_fermi_level_eV": {"W52": -0.2}, "dipole_e_Å": 0.06}, {"state": "the arriving gas", "is": "a molecule of O₂", "lengths_Å": {"O65–O66": 1.21}, "stiff_vibrations_per_cm": [1627], "bonded_neighbours_Å": {"O65": "O66 1.21", "O66": "O65 1.21"}, "bader_charges_e": {"O65": 0.0, "O66": 0.0}, "moments_muB": {"molecule": 2.0, "O65": 1.0, "O66": 1.0}, "homo_lumo_gap_eV": {"r²SCAN+rVV10": 3.44}}, {"state": "the path's start", "is": "no minimum, but the point from which DFT's free relaxation began, as the potential's search placed it", "energy_eV": -0.13, "lengths_Å": {"O65–O66": 1.21, "O65–W52": 4.06, "O66–W52": 3.39}}, {"state": "the path's end", "is": "a minimum", "energy_eV": -7.6, "lengths_Å": {"O65–O66": 3.48, "O65–W52": 3.63, "O66–W52": 1.73}, "bonded_neighbours_Å": {"W52": "O66 1.73, 10 W at 2.76 to 3.35", "O65": "W53 2.04, W57 2.05, W56 2.06", "O66": "W52 1.73"}, "bader_charges_e": {"W52": 0.75, "O65": -1.16, "O66": -0.9, "sum over the atoms from the gas": -2.06}, "work_function_eV": 5.25, "dipole_e_Å": -0.11, "other_bonds_since_the_reactants": "W53–O65, W56–O65 and W57–O65 formed"}]}, "structures": {"about": "Positions in Å of the reacting groups and the atoms that hold them, with the vacuum along +z. The slab is periodic in its plane, so two bonded atoms may be printed a cell apart. The minima and saddles are r²SCAN+rVV10's.", "the path's start": "W52 4.56 2.58 12.65; W53 6.39 5.16 12.64; W56 7.30 2.58 12.64; W57 9.13 5.16 12.64; O65 4.73 2.58 16.70; O66 3.94 3.08 15.94", "the path's end": "W52 4.56 2.56 13.01; W53 6.34 5.22 12.62; W56 7.35 2.58 12.68; W57 9.13 5.15 12.69; O65 7.67 4.25 13.83; O66 4.70 2.67 14.73"}, "run_times": ["search for the step's paths with the learned potential PET-MAD and D3(BJ) (66 atoms): 377 s on 16 vCPUs (Intel Xeon).", "first guesses at the step's saddles with the learned potential PET-MAD and D3(BJ) (66 atoms): 97 s on 16 vCPUs (Intel Xeon).", "searches for saddles and their ends with a learned potential, and not DFT, 3 runs (66 atoms): 13 to 340 s each on one shared H100.", "turning groups about their bonds, with no energies: 2 s on 4 vCPUs (AMD EPYC).", "relaxations with a learned potential, and not DFT, 2 runs (66 atoms): 29 to 31 s each on one shared H100.", "checks of the proposed structures with the learned potential PET-MAD and D3(BJ), 2 runs (66 atoms): 21 to 107 s each on 8 vCPUs (AMD EPYC).", "r²SCAN+rVV10 relaxation in our DFT code, with the learned potential PET-MAD choosing the steps (64 atoms): 88 s on 16 vCPUs (AMD EPYC).", "r²SCAN+rVV10 single point in our DFT code, with a search for lower electronic states (64 atoms): 462 s on 16 vCPUs (AMD EPYC).", "r²SCAN+rVV10 relaxation of a molecule in our DFT code, with the learned potential PET-MAD choosing the steps (2 atoms): 52 s on 8 vCPUs (AMD EPYC).", "r²SCAN+rVV10 single point of a molecule in our DFT code, with a search for lower electronic states (2 atoms): 26 s on 8 vCPUs (AMD EPYC).", "r²SCAN+rVV10 search for saddles and their ends in our DFT code, with the learned potential PET-MAD choosing the steps (66 atoms): 1,942 s on 32 vCPUs (AMD EPYC).", "r²SCAN+rVV10 single point in our DFT code, with a search for lower electronic states, 6 runs (66 atoms): 262 to 585 s each on 32 vCPUs (AMD EPYC, AMD EPYC 9755).", "search for the lowest product with the learned potential PET-MAD and D3(BJ) (66 atoms): 224 s on 16 vCPUs (AMD EPYC).", "r²SCAN+rVV10 relaxation in our DFT code, with the learned potential PET-MAD choosing the steps, 4 runs (66 atoms): 332 to 788 s each on 32 vCPUs (AMD EPYC, Intel Xeon).", "rev-vdW-DF2 single point in our DFT code, with a search for lower electronic states, 3 runs (64 to 66 atoms): 255 to 885 s each on 16 vCPUs (AMD EPYC, Intel Xeon).", "RPBE single point in our DFT code, with a search for lower electronic states, 3 runs (64 to 66 atoms): 256 to 887 s each on 16 vCPUs (AMD EPYC, Intel Xeon).", "rev-vdW-DF2 single point of a molecule in our DFT code, with a search for lower electronic states (2 atoms): 38 s on 8 vCPUs (AMD EPYC).", "RPBE single point of a molecule in our DFT code, with a search for lower electronic states (2 atoms): 21 s on 8 vCPUs (AMD EPYC).", "r²SCAN+rVV10 force constants by finite differences in our DFT code, 2 runs (64 to 66 atoms): 177 to 657 s each on 16 vCPUs (AMD EPYC).", "r²SCAN+rVV10 force constants by finite differences in our DFT code (2 atoms): 197 s on 8 vCPUs (Intel Xeon)."]}